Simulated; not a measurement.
{"conductor": "Ru (hcp)", "grain_boundary": "asymmetric 70° boundary (10 -6 -4 1)/(8 -6 -2 -9)", "guest": "Cl", "series": ["Cl at the asymmetric 70° boundary (10 -6 -4 1)/(8 -6 -2 -9) of Ru (hcp)", "1.99 guests per nm² at the asymmetric 70° boundary (10 -6 -4 1)/(8 -6 -2 -9) of Ru (hcp)"], "method_of_the_energies": "Plane-wave PAW DFT in our DFT code, at 0 K, without vibrations or spin–orbit coupling. The periodic cell has 238 atoms, and two boundaries about 16 Å apart, which an inversion makes alike. r²SCAN relaxed its atoms (to 0.015 eV/Å, on a coarser mesh, and without the program's test for saddles) and its third vector. The energies are single points on a mesh of 20 k-points in the whole zone, in a single layer along the normal, with a Gaussian smearing of 0.15 eV extrapolated to none, and with the search for lower electronic states on. Those in PBEsol and RPBE are on r²SCAN's structures, scaled evenly to each method's own bulk volume. The plane waves fade out smoothly around 540 eV in r²SCAN, 510 eV in PBEsol and 510 eV in RPBE. The segregation energy is the mean cost of moving a guest to the boundary from the perfect crystal, so a negative one favours the boundary. In the perfect crystal the guest has the lowest of 4 forms that r²SCAN relaxed, in holes that a learned potential proposed or in an atom's place, or from starts based on forms that our separate searches had found in other cells. That cell is fixed, and has 144 sites and 66 k-points. Any of the host's atoms that are gained or lost count at the bulk's energy. The clean boundary has the same cutoffs and k-points.", "method_of_the_resistance": "Landauer transmission at zero bias between two semi-infinite perfect crystals, from plane-wave PAW DFT in our DFT code, in r²SCAN, PBEsol and LAK (the meta-GGA of Lebeda, Aschebrock and Kümmel), all on one structure. The junction's potential comes from a slab of 344 atoms, with about 15 Å or more of each crystal, k-points that span 38 Å or more, a Gaussian smearing of 0.1 eV and no search for lower electronic states. Each crystal's potential comes from a bulk run of its own. The plane waves fade out smoothly around 540 eV in r²SCAN, 510 eV in PBEsol and 570 eV in LAK. The conductance per area, G, is averaged over the electrons' energies at 300 K, with the atoms at rest, and is summed over 52 inequivalent k-points in r²SCAN, on a fixed mesh of 10×10. With G₁ and G₂ the perfect crystals' ballistic conductances, the specific resistance is 1/G − (1/G₁ + 1/G₂)/2, a formula that takes the arriving electrons' directions to be randomised. 1 fΩ m² is 10⁻¹⁵ Ω m². The junction is one boundary of the periodic cell, cut midway to the next on each side, and not relaxed again. The program's second, refined self-consistent run was left out.", "structure_found_by": "The clean boundary is the lowest that r²SCAN relaxed after a search on learned potentials. Each of its repeats was given 2 guests. 2 independent searches, and one more from their best, made 2,798 trials on the learned NEP89 and PET-MAD-XS, many with annealing, that varied the guests' places and the host's atoms. The learned PET-MAD ranked the best, and another learned potential annealed the lowest again. r²SCAN relaxed 7 candidates, and this is the lowest that ended soundly, as the relaxation's mesh ranked them. No larger repeat was tried, and the search kept the boundary to a layer about 10 Å thick. The host could rebuild, so the added resistance includes any change of the host's own form, and the segregation energy any gain that the clean boundary's search had missed.", "tests": "For three lone O and C atoms at such boundaries in Ru and Cu, finer meshes at the boundary changed the segregation energy by at most 0.025 eV (2.5%). A finer sum over k-points, with 15 Å of each crystal in place of 11, changed the added resistance by at most 3% of itself. Thicker grains weren't tested with a guest. Without one, grains about 1.7 times as thick changed the resistance by 7% in MoSi2, by 4% in Cu and by under 2% in seven other conductors. On 15 ordered grain boundaries in 11 conductors, 25 Å of each crystal in the slab changed the resistance by at most 0.5%. As a second code, SIESTA with TBtrans repeated 21 of our smaller general boundaries and faults in PBEsol, on the same structures and by the same formula. Of those, 9 had guests, and all were drawn at random. Our DFT code's whole resistance differed from SIESTA's by a median 0.9%, and by at most 19%.", "lab_check": "We found no usable measurement of what a known amount of an impurity adds to a boundary's resistance. On elemental metals' clean boundaries this method missed its lab check, as in earlier studies, since real polycrystals resisted up to several times as much. These energies haven't been compared with measurements.", "geometry": {"chosen": "At random, from the boundaries with unlike planes on the two sides that fit a small periodic cell, are turned by over 15° and lie over 10° from a symmetric one. It stands for a general boundary, but isn't a draw from a real film's.", "lower grain": {"plane": "(10 -6 -4 1)", "along_x": "[0 -1 1 -2]"}, "upper grain": {"plane": "(8 -6 -2 -9)", "along_x": "[-2 -5 7 0]"}, "disorientation_deg": 70, "that_smallest_equivalent_rotation's_axis_from_the_boundary's_normal_deg": 36, "largest_strain_of_either_grain_in_the_plane_percent": 0.14, "r²SCAN_lattice_constants_A": [2.704, 2.704, 4.262]}, "doubts": ["Some of these results are doubtful; see the notes after them."], "guests_per_nm2": 1.99, "segregation_energy_eV": {"r²SCAN": -3.34, "PBEsol": -3.16, "RPBE": -3.05}, "resistance": {"r²SCAN": {"specific_resistance_fOhm_m2": 0.906, "conductance_per_fOhm_m2": 0.6496, "perfect_crystal's_ballistic_conductance_per_fOhm_m2": {"lower grain": 1.48, "upper grain": 1.69}, "percent_of_channels_reflected": {"lower grain": 56.2, "upper grain": 61.5}, "percent_that_must_reflect_for_want_of_a_channel_at_the_same_wavevector_of_this_cell": {"lower grain": 0.0, "upper grain": 12.0}, "change_in_the_resistance_on_every_other_k_point_percent": 1.0}, "PBEsol": {"specific_resistance_fOhm_m2": 0.903, "conductance_per_fOhm_m2": 0.6496, "perfect_crystal's_ballistic_conductance_per_fOhm_m2": {"lower grain": 1.48, "upper grain": 1.68}, "percent_of_channels_reflected": {"lower grain": 56.0, "upper grain": 61.3}, "percent_that_must_reflect_for_want_of_a_channel_at_the_same_wavevector_of_this_cell": {"lower grain": 0.0, "upper grain": 13.0}, "change_in_the_resistance_on_every_other_k_point_percent": 0.9}, "LAK": {"specific_resistance_fOhm_m2": 0.919, "conductance_per_fOhm_m2": 0.6442, "perfect_crystal's_ballistic_conductance_per_fOhm_m2": {"lower grain": 1.48, "upper grain": 1.69}, "percent_of_channels_reflected": {"lower grain": 56.6, "upper grain": 61.8}, "percent_that_must_reflect_for_want_of_a_channel_at_the_same_wavevector_of_this_cell": {"lower grain": 0.0, "upper grain": 12.0}, "change_in_the_resistance_on_every_other_k_point_percent": 0.7}}, "its_range_across_methods_as_percent_of_their_mean": 1.8, "resistivity_that_one_such_boundary_across_a_line_every_10_nm_would_add_uOhm_cm": {"r²SCAN": 9.06, "PBEsol": 9.03, "LAK": 9.19}, "the_clean_boundary": {"r²SCAN_energy_J_m2": 2.21, "specific_resistance_fOhm_m2": {"r²SCAN": 0.76, "PBEsol": 0.763, "LAK": 0.765}}, "added_resistance": {"fOhm_m2": {"r²SCAN": 0.146, "PBEsol": 0.14, "LAK": 0.154}, "as_percent_of_the_clean": {"r²SCAN": 19.2, "PBEsol": 18.4, "LAK": 20.2}, "agreement": "Every method has the resistance rise.", "fOhm_m2_on_every_other_k_point": {"r²SCAN": 0.152, "PBEsol": 0.148, "LAK": 0.158}}, "the_boundary": {"about": "In r²SCAN, against the perfect crystal with as many atoms. An atom is disturbed if its dozen or so nearest neighbours lie, as a root mean square, over 0.26 Å from their places on either side. Those counts, the distances and the holes are of the host's atoms alone. A guest's neighbours reach to 1.25 times its shortest bond to another element, allowing for the atoms' sizes.", "guests": [{"height_over_the_boundary's_plane_A": -0.2, "neighbours_A": [["Ru", 2.3], ["Ru", 2.37], ["Ru", 2.41]], "Voronoi_volume_A3": 18.3, "Bader_charge_e": -0.51}, {"height_over_the_boundary's_plane_A": 0.2, "neighbours_A": [["Ru", 2.27], ["Ru", 2.28], ["Ru", 2.35], ["Ru", 2.39], ["Ru", 2.81]], "Voronoi_volume_A3": 15.6, "Bader_charge_e": -0.53}], "the_guest_in_the_bulk": {"sort": "in an atom's place", "neighbours_A": [["Ru", 2.31], ["Ru", 2.31], ["Ru", 2.31], ["Ru", 2.82], ["Ru", 2.82], ["Ru", 2.82], ["Ru", 2.82], ["Ru", 2.82], ["Ru", 2.83]], "Voronoi_volume_A3": 14.2, "Bader_charge_e": -0.49}, "host's_atoms_gained_by_each_repeat": -1, "with_the_guests": {"repeat's_area_A2": 100.7, "excess_volume_A3_per_A2": 0.65, "disturbed_atoms_per_nm2": 32.8, "thickness_of_their_layer_A": 5.8, "change_in_pairs_within_3.24_A_per_nm2": {"Ru–Ru": -23.8}, "shortest_distances_A": {"Ru–Ru": {"here": 2.4, "in_the_bulk": 2.64}}, "roomiest_hole's_distance_to_its_atoms_A": {"here": 2.81, "in_the_bulk": 1.89}}, "clean": {"repeat's_area_A2": 100.7, "excess_volume_A3_per_A2": 0.29, "disturbed_atoms_per_nm2": 38.7, "thickness_of_their_layer_A": 6.9, "change_in_pairs_within_3.24_A_per_nm2": {"Ru–Ru": -16.9}, "shortest_distances_A": {"Ru–Ru": {"here": 2.39, "in_the_bulk": 2.64}}, "roomiest_hole's_distance_to_its_atoms_A": {"here": 2.11, "in_the_bulk": 1.89}}}, "structure": {"repeat_in_the_plane_A": [[9.7382, 0.0, 0.0], [4.1066, 10.3436, 0.0]], "lower_crystal": {"fills_the_heights_below_A": -0.134, "vectors_A": [[-9.7382, 0.0, 0.0], [-4.1066, -10.3436, 0.0], [-3.7427, -2.0334, 0.2681]], "atoms_A": [["Ru", 5.054, 1.687, -1.586], ["Ru", 3.558, 0.169, -0.022]]}, "atoms_between_A": [["Ru", 3.566, 0.171, -0.016], ["Ru", 10.279, 10.172, 0.016], ["Ru", 3.915, 8.473, 0.239], ["Ru", 6.547, 8.138, 0.307], ["Ru", 9.911, 6.446, 0.513], ["Ru", 2.802, 6.108, 0.545], ["Ru", 6.177, 4.412, 0.792], ["Ru", 8.792, 4.074, 0.821], ["Ru", 2.444, 2.382, 1.052], ["Ru", 5.055, 2.044, 1.089], ["Ru", 8.417, 0.344, 1.297], ["Ru", 1.316, 0.009, 1.351], ["Ru", 8.787, 8.671, 1.612], ["Ru", 11.405, 8.311, 1.642], ["Ru", 5.04, 6.627, 1.871], ["Ru", 7.665, 6.278, 1.915], ["Ru", 11.056, 4.589, 2.114], ["Ru", 3.935, 4.247, 2.156], ["Ru", 7.298, 2.552, 2.395], ["Ru", 9.937, 2.207, 2.42], ["Ru", 3.559, 0.532, 2.683], ["Ru", 6.164, 0.2, 2.724], ["Ru", 3.934, 8.839, 2.899], ["Ru", 6.538, 8.509, 2.966], ["Ru", 9.909, 6.787, 3.203], ["Ru", 2.792, 6.476, 3.24], ["Ru", 8.791, 4.4, 3.473], ["Ru", 6.173, 4.749, 3.498], ["Ru", 2.448, 2.724, 3.768], ["Ru", 5.066, 2.376, 3.797], ["Ru", 8.433, 0.672, 3.971], ["Ru", 1.338, 0.373, 3.996], ["Ru", 11.372, 8.682, 4.24], ["Ru", 8.757, 9.004, 4.271], ["Ru", 5.096, 6.984, 4.521], ["Ru", 7.649, 6.64, 4.542], ["Ru", 11.005, 4.931, 4.805], ["Ru", 3.916, 4.684, 4.836], ["Ru", 9.932, 2.55, 5.046], ["Ru", 7.313, 2.866, 5.089], ["Ru", 3.536, 0.836, 5.422], ["Ru", 6.173, 0.548, 5.436], ["Ru", 4.065, 9.184, 5.458], ["Ru", 2.703, 6.774, 5.797], ["Ru", 9.834, 7.156, 5.886], ["Ru", 6.776, 8.703, 5.994], ["Ru", 8.755, 4.841, 6.058], ["Ru", 6.151, 5.323, 6.279], ["Ru", 5.015, 2.913, 6.348], ["Ru", 8.566, 0.902, 6.497], ["Ru", 2.337, 3.018, 6.516], ["Ru", 1.425, 0.521, 6.781], ["Cl", 10.507, 9.108, 7.046], ["Ru", 3.703, 5.062, 7.306], ["Cl", 3.631, 8.169, 7.44], ["Ru", 10.834, 5.183, 7.515], ["Ru", 9.695, 2.756, 7.584], ["Ru", 7.7, 7.101, 7.897], ["Ru", 6.933, 2.134, 7.926], ["Ru", 8.008, 4.551, 8.316], ["Ru", 4.266, 1.803, 8.403], ["Ru", 8.709, 9.549, 8.413], ["Ru", 5.155, 6.779, 8.65], ["Ru", 5.521, 4.144, 8.738], ["Ru", 6.225, 9.194, 8.817], ["Ru", 1.666, 1.499, 9.028], ["Ru", 2.767, 3.793, 9.258], ["Ru", 12.16, 6.414, 9.277], ["Ru", 8.818, 1.117, 9.4], ["Ru", 3.557, 8.84, 9.614], ["Ru", 9.558, 6.102, 9.677], ["Ru", 9.962, 3.488, 9.915], ["Ru", 6.172, 0.738, 9.97], ["Ru", 10.647, 8.498, 10.06], ["Ru", 6.907, 5.735, 10.291], ["Ru", 7.322, 3.047, 10.354], ["Ru", 8.046, 8.087, 10.468], ["Ru", 3.541, 0.328, 10.527], ["Ru", 4.319, 5.361, 10.765], ["Ru", 4.679, 2.708, 10.852], ["Ru", 0.965, 0.015, 11.066], ["Ru", 5.433, 7.758, 11.089], ["Ru", 11.466, 5.014, 11.35], ["Ru", 2.085, 2.375, 11.47], ["Ru", 12.153, 9.98, 11.618], ["Ru", 12.556, 7.391, 11.67], ["Ru", 8.813, 4.65, 11.902], ["Ru", 9.187, 2.002, 11.944], ["Ru", 9.528, 9.608, 12.143], ["Ru", 9.926, 7.016, 12.145], ["Ru", 6.191, 4.257, 12.421], ["Ru", 6.553, 1.624, 12.458], ["Ru", 6.929, 9.233, 12.663], ["Ru", 7.309, 6.627, 12.724], ["Ru", 3.574, 3.89, 12.963], ["Ru", 3.951, 1.257, 13.006], ["Ru", 4.307, 8.879, 13.227], ["Ru", 4.688, 6.269, 13.252], ["Ru", 10.672, 3.523, 13.511], ["Ru", 1.32, 0.894, 13.541], ["Ru", 11.418, 8.512, 13.753], ["Ru", 11.796, 5.895, 13.807], ["Ru", 8.056, 3.147, 14.021], ["Ru", 8.437, 0.526, 14.076], ["Ru", 8.806, 8.137, 14.286], ["Ru", 9.181, 5.535, 14.343], ["Ru", 5.44, 2.788, 14.566], ["Ru", 5.815, 0.165, 14.604], ["Ru", 6.179, 7.774, 14.824], ["Ru", 6.558, 5.164, 14.865], ["Ru", 2.818, 2.418, 15.098], ["Ru", 7.299, 10.13, 15.137], ["Ru", 3.561, 7.399, 15.36], ["Ru", 3.938, 4.79, 15.405], ["Ru", 9.934, 2.045, 15.636], ["Ru", 4.68, 9.775, 15.682], ["Ru", 10.675, 7.036, 15.9], ["Ru", 11.052, 4.425, 15.948], ["Ru", 7.313, 1.679, 16.174], ["Ru", 11.796, 9.407, 16.219]], "upper_crystal": {"fills_the_heights_above_A": 16.325, "vectors_A": [[-9.7382, 0.0, 0.0], [-4.1066, -10.3436, 0.0], [0.7426, 4.988, 0.2679]], "atoms_A": [["Ru", 8.054, 6.667, 16.436], ["Ru", 8.432, 4.051, 16.481]]}}, "notes_on_the_results": {"doubts": ["The host has changed its form, which the added resistance includes. With the guests taken out again, r²SCAN relaxes it to 0.79 eV a repeat above the clean form, where it has 0.845 fΩ m² against the clean form's 0.76."]}, "run_times": ["search for the boundary's low forms, on the learned potentials NEP89, PET-MAD-XS and PET-MAD, 3 runs: 3,737 to 3,807 s each on 32 vCPUs (AMD EPYC).", "anneals by molecular dynamics, and relaxations with a learned potential, and not DFT (238 atoms): 628 s on one shared H100.", "r²SCAN relaxation of a form of the boundary, in our DFT code, 7 runs (238 atoms): 19 to 36 s each on one H100.", "r²SCAN single points of the grains' perfect crystals, in our DFT code, 2 runs (2 atoms): 10 to 12 s each on one H200.", "r²SCAN relaxation of the clean boundary, in our DFT code (236 atoms): 16 s on one H200.", "relaxations of the guest in the perfect crystal's holes, on the learned potential PET-MAD (145 atoms): 93 s on 32 vCPUs (Intel Xeon).", "r²SCAN relaxation of the guest in the perfect crystal, in our DFT code, 3 runs (144 to 145 atoms): 14 to 17 s each on one H200.", "r²SCAN relaxation of the guest in the perfect crystal, in our DFT code (144 atoms): 13 s on one H100.", "r²SCAN single point of the perfect supercell, in our DFT code (144 atoms): 56 s on 16 vCPUs (AMD EPYC).", "r²SCAN single point of the guest in the perfect crystal, in our DFT code (144 atoms): 91 s on one H100.", "r²SCAN single point of the perfect supercell, in our DFT code (144 atoms): 72 s on one H200.", "r²SCAN single point of the guest in the perfect crystal, in our DFT code (144 atoms): 95 s on one H200.", "PBEsol relaxation of the bulk, in our DFT code (2 atoms): 8 s on 16 vCPUs (AMD EPYC).", "PBEsol single point of the guest in the perfect crystal, in our DFT code (144 atoms): 54 s on one H100.", "PBEsol single point of the perfect supercell, in our DFT code (144 atoms): 40 s on one H200.", "RPBE relaxation of the bulk, in our DFT code (2 atoms): 9 s on 16 vCPUs (AMD EPYC).", "RPBE single point of the guest in the perfect crystal, in our DFT code (144 atoms): 57 s on one H100.", "RPBE single point of the perfect supercell, in our DFT code (144 atoms): 44 s on one H200.", "r²SCAN single point of the bicrystal with its guests, in our DFT code (238 atoms): 93 s on one H100.", "PBEsol single point of the bicrystal with its guests, in our DFT code (238 atoms): 62 s on one H100.", "PBEsol single points of the grains' perfect crystals, in our DFT code (2 atoms): 13 s on one H200.", "RPBE single point of the bicrystal with its guests, in our DFT code (238 atoms): 51 s on one H100.", "RPBE single points of the grains' perfect crystals, in our DFT code (2 atoms): 9 s on one H200.", "r²SCAN single point of the bicrystal, in our DFT code (236 atoms): 90 s on one H200.", "PBEsol single point of the bicrystal, in our DFT code (236 atoms): 50 s on one H200.", "RPBE single point of the bicrystal, in our DFT code (236 atoms): 46 s on one H200.", "r²SCAN transmission in our DFT code, 2 runs (342 to 344 atoms): 335 to 342 s each on one H100.", "PBEsol transmission in our DFT code (344 atoms): 334 s on one H100.", "LAK transmission in our DFT code (344 atoms): 396 s on one H100.", "r²SCAN transmission in our DFT code (343 atoms): 297 s on one H200.", "PBEsol transmission in our DFT code (343 atoms): 279 s on one H200.", "LAK transmission in our DFT code (343 atoms): 324 s on one H200.", "r²SCAN relaxation of the boundary with its guests taken out again, in our DFT code (234 atoms): 60 s on one H100."]}